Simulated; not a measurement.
{"formula": "RaSrBiFeO6", "space_group": "F-43m", "property": "band gap", "method": {"name": "HSE06, without phonons or spin–orbit coupling, but for the values that name the coupling", "program": "dft", "known_error": "In our tests on 44 magnetic insulators of 3d metals, HSE06 missed the measured gap, mostly an edge of absorption, by 0.7 eV on average, and was usually too wide."}, "notes": ["Whether the gap is direct is judged in the zone of the magnetic cell, which is twice as large as the crystal's primitive cell and folds its bands.", "HSE06 can hold up moments and open a false gap in a compound that is really a metal, as many with one d electron or a mixed valence are.", "That is with the moments along c, and is only an estimate, since a magnet's band edges may be other states in the two methods.", "The remaining notes are on the crystal's structure and ground state.", "Nearly all the compounds of Ra from which the hull is built are copies of like elements' compounds, so a missing competing phase is likelier than usual.", "r²SCAN+U can choose the wrong magnetic order, or give one to a crystal that really has none."], "caution": "The crystal's structure or ground state is in some doubt; see the notes after the results.", "structure": {"cell": {"a": 8.248}, "sites": [["Ra", "4a", 0, 0, 0], ["Sr", "4b", 0.5, 0.5, 0.5], ["Bi", "4c", 0.25, 0.25, 0.25], ["Fe", "4d", 0.75, 0.75, 0.75], ["O", "24g", 0.5054, 0.25, 0.25]], "relaxed_in": "r²SCAN+U (U = 2.5 eV on Fe)", "starting_structure": "a guess, made by putting other elements into another crystal's structure, with its cell estimated from like compounds, by learned potentials and a fit to DFT's volumes"}, "values": {"band_gap_eV": 1.15, "gap_type": "direct", "least_direct_gap_eV": 1.15, "band_gap_with_spin_orbit_eV": 1.18, "sizes_of_the_largest_moments_within_atomic_spheres_μB": {"Fe": 3.99}}, "ground_state": {"method": "r²SCAN+U", "program": "dft", "energy_above_hull_meV_per_atom": 29, "band_gap_eV": 0.46, "band_gap_with_spin_orbit_eV": 0.49, "magnetic_order": "antiferromagnetic"}, "notes_on_the_results": {"notes": ["The gap with spin–orbit coupling is HSE06's, plus the 0.03 eV that the coupling adds to the gap in r²SCAN+U on this structure.", "The coupling changes the ground state's gap by at most a third, and on average narrows its direct gaps by under a third of the least one, so the bands are taken not to be inverted by it.", "The remaining notes are on the crystal's structure and ground state.", "In its magnetic order, a distortion strains the crystal by up to 0.2%, which is averaged out in the structure that is given."]}, "run_times": {"this_property": ["HSE06 single point (20 atoms, 32 k-points, spin-polarised): 26 s on 16 vCPUs (AMD EPYC)."]}}